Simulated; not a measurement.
{"conductor": "MoP (WC type)", "boundary": "Σ7 (41-50) twin boundary", "disorientation_deg": 21.8, "series": ["The resistance of grain boundaries in MoP (WC type): twins by 180° on planes through [0001]", "The resistance of grain boundaries in MoP (WC type): twins by 180° about the boundary's normal", "The resistance of the Σ7 (41-50) twin boundary in WC type conductors"], "method": "Landauer transmission at zero bias between two semi-infinite perfect crystals, from plane-wave PAW DFT in our DFT code, in r²SCAN, PBEsol and LAK (the meta-GGA of Lebeda, Aschebrock and Kümmel), all on one structure. The junction's potential comes from a slab of 160 atoms, with about 15 Å or more of each crystal, k-points that span 57 Å or more, Fermi–Dirac occupations at 300 K and no search for lower electronic states. Each crystal's potential comes from a bulk run of its own. The plane waves fade out smoothly around 450 eV in r²SCAN, 300 eV in PBEsol and 570 eV in LAK. The conductance per area, G, is averaged over the electrons' energies at 300 K, with the atoms at rest, and is summed over 359 inequivalent k-points in r²SCAN, which the program refined. With G₁ and G₂ the perfect crystals' ballistic conductances, the specific resistance is 1/G − (1/G₁ + 1/G₂)/2, a formula that takes the arriving electrons' directions to be randomised. 1 fΩ m² is 10⁻¹⁵ Ω m². In r²SCAN, PBEsol and LAK we left out the program's second self-consistent run, at 300 K and on refined k-points.", "structure_found_by": "The clean boundary is flat, ordered and at 0 K. 4,417 trials on interatomic potentials, ranked by the learned potential PET-MAD, proposed its forms, at the crystal's own composition. r²SCAN relaxed the best in a periodic bicrystal, whose boundaries are about 12 Å apart, and this is the lowest that ended soundly, or the simplest that ties with it. It was then set between two perfect crystals at r²SCAN's lattice, which were held at the offset of that bicrystal's grains, and r²SCAN relaxed the 18 Å between them again, in a slab with about 7 Å or more of each.", "tests": "On 15 ordered grain boundaries in 11 conductors, 25 Å of each crystal in the slab changed the resistance by at most 0.5%. Relaxing a region about 10 Å thicker around each of those boundaries changed its resistance by at most 2%. As a second code, SIESTA with TBtrans repeated 200 of our smaller ordered boundaries in PBEsol, on the same structures and by the same formula. Of those, 95 had a guest, and 183 were drawn at random. It gave no result on 2 more. Our DFT code's whole resistance differed from SIESTA's by a median 1.3%, and by at most 20%.", "lab_check": "We found no usable measurement of the resistance of a boundary or fault in such a compound. On elemental metals' clean boundaries this method missed its lab check, as in earlier studies, since real polycrystals resisted up to several times as much.", "doubts": ["Some of these results are doubtful; see the notes after them."], "results": {"r²SCAN": {"specific_resistance_fOhm_m2": 3.31, "conductance_per_fOhm_m2": 0.2008, "perfect_crystal's_ballistic_conductance_per_fOhm_m2": 0.599, "percent_of_channels_reflected": 66.5, "program's_estimate_of_the_k_sum's_error_in_the_conductance_percent": 0.8}, "PBEsol": {"specific_resistance_fOhm_m2": 3.15, "conductance_per_fOhm_m2": 0.2094, "perfect_crystal's_ballistic_conductance_per_fOhm_m2": 0.617, "percent_of_channels_reflected": 66.1, "program's_estimate_of_the_k_sum's_error_in_the_conductance_percent": 0.7}, "LAK": {"specific_resistance_fOhm_m2": 3.47, "conductance_per_fOhm_m2": 0.1929, "perfect_crystal's_ballistic_conductance_per_fOhm_m2": 0.583, "percent_of_channels_reflected": 66.9, "program's_estimate_of_the_k_sum's_error_in_the_conductance_percent": 0.8}}, "range_across_methods_as_percent_of_their_mean": 9.5, "resistivity_that_one_such_boundary_across_a_line_every_10_nm_would_add_uOhm_cm": {"r²SCAN": 33.1, "PBEsol": 31.5, "LAK": 34.7}, "copper_calculated_likewise": {"boundary": "Σ5 (210)[001] symmetric tilt boundary", "specific_resistance_fOhm_m2": {"r²SCAN": 0.142, "PBEsol": 0.14, "LAK": 0.146}, "this_boundary's_over_that": {"r²SCAN": 23, "PBEsol": 22, "LAK": 24}}, "the_boundary": {"about": "In r²SCAN, for the clean boundary in the periodic bicrystal. A bond joins unlike atoms within 3.07 Å. An atom is disturbed if its neighbours lie, as a root mean square, over a tenth of the shortest bond from their places in either grain.", "lattice_constants_A": [3.235, 3.235, 3.181], "energy_J_m2": 1.195, "excess_volume_A3_per_A2": 0.14, "repeat's_area_A2": 47.2, "the_boundary's_plane_is": "no mirror or glide plane", "disturbed_atoms_per_nm2": 50.9, "net_bonds_missing_per_nm2": 8.5, "shortest_distances_A": {"bicrystal": {"Mo–Mo": 2.93, "Mo–P": 2.34, "P–P": 2.81}, "bulk": {"Mo–Mo": 3.18, "Mo–P": 2.45, "P–P": 3.18}}}, "its_electrons": {"method": "r²SCAN", "percent_reflected_at_0.15_eV_below_the_Fermi_level_at_it_and_0.15_eV_above": [68, 66, 66], "least_and_most_Bader_charge_e": {"between_the_crystals": {"P": [-0.88, -0.67], "Mo": [0.69, 0.85]}, "in_the_lower_crystal": {"P": -0.81, "Mo": 0.81}}}, "structure": {"repeat_in_the_plane_A": [[3.1813, 0.0, 0.0], [0.0, 14.8257, 0.0]], "lower_crystal": {"fills_the_heights_below_A": 3.107, "vectors_A": [[3.1813, 0.0, 0.0], [0.0, 14.8257, 0.0], [0.0, -3.1769, 0.6114]], "atoms_A": [["Mo", 0.795, 15.715, 5.247], ["P", 2.386, 14.303, 6.47]]}, "atoms_between_A": [["P", 2.386, 0.536, 3.422], ["Mo", 0.795, 10.43, 3.417], ["P", 2.386, 12.195, 4.027], ["Mo", 0.795, 7.249, 4.029], ["P", 2.386, 9.019, 4.63], ["Mo", 0.795, 4.062, 4.635], ["P", 2.386, 5.823, 5.237], ["Mo", 0.795, 0.881, 5.266], ["P", 2.386, 2.65, 5.858], ["Mo", 0.795, 12.555, 5.866], ["P", 2.386, 14.308, 6.514], ["Mo", 0.795, 9.382, 6.463], ["P", 2.386, 11.161, 7.071], ["Mo", 0.795, 6.175, 7.066], ["P", 2.386, 7.934, 7.634], ["Mo", 0.795, 3.004, 7.682], ["Mo", 0.795, 14.667, 8.349], ["P", 2.386, 4.76, 8.308], ["Mo", 0.795, 11.57, 8.908], ["P", 2.386, 1.596, 8.927], ["Mo", 0.795, 8.222, 9.463], ["P", 2.386, 13.382, 9.775], ["P", 2.386, 10.029, 9.912], ["Mo", 0.795, 5.107, 10.157], ["Mo", 0.795, 1.982, 10.714], ["P", 2.386, 6.866, 10.738], ["P", 2.386, 3.688, 11.365], ["Mo", 2.386, 11.617, 11.63], ["Mo", 2.386, 14.697, 11.996], ["P", 0.795, 9.774, 12.222], ["Mo", 0.795, 7.252, 12.492], ["P", 0.795, 13.057, 12.74], ["P", 0.795, 1.383, 13.096], ["Mo", 0.795, 3.953, 13.181], ["P", 2.386, 5.73, 13.692], ["Mo", 2.386, 9.689, 14.096], ["Mo", 2.386, 12.852, 14.571], ["P", 0.795, 7.955, 14.756], ["Mo", 2.386, 1.273, 15.025], ["P", 0.795, 11.126, 15.248], ["P", 0.795, 14.354, 15.716], ["Mo", 2.386, 4.446, 15.728], ["P", 0.795, 2.704, 16.283], ["Mo", 2.386, 7.574, 16.555], ["P", 0.795, 5.774, 17.001], ["Mo", 2.386, 10.767, 17.062], ["Mo", 2.386, 13.975, 17.566], ["P", 0.795, 9.026, 17.701], ["Mo", 2.386, 2.3, 18.156], ["P", 0.795, 12.222, 18.236], ["P", 0.795, 0.549, 18.798], ["Mo", 2.386, 5.442, 18.833], ["P", 0.795, 3.676, 19.428], ["Mo", 2.386, 8.652, 19.498], ["P", 0.795, 6.862, 20.068], ["Mo", 2.386, 11.85, 20.067], ["P", 0.795, 10.082, 20.692], ["Mo", 2.386, 0.192, 20.651], ["P", 0.795, 13.259, 21.286], ["Mo", 2.386, 3.342, 21.278]], "upper_crystal": {"fills_the_heights_above_A": 21.59, "vectors_A": [[-3.1813, 0.0, 0.0], [0.0, -14.8257, 0.0], [0.0, 3.1769, 0.6114]], "atoms_A": [["Mo", 2.386, -0.889, 17.616], ["P", 0.795, 0.522, 18.839]]}}, "notes_on_the_results": {"doubts": ["In the transmission's longer slab r²SCAN leaves a force of 0.12 eV/Å on a relaxed atom."]}, "run_times": ["r²SCAN relaxation between two leads, in our DFT code (104 atoms): 12 s on one H100.", "r²SCAN transmission in our DFT code (160 atoms): 113 s on one H100.", "PBEsol transmission in our DFT code (160 atoms): 116 s on one H100.", "LAK transmission in our DFT code (160 atoms): 156 s on one H100."]}